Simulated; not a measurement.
{"series": "Added H atoms in amorphous In–Ga–Zn oxide (In:Ga:Zn = 2:1:3)", "what_changes": "the site", "about": "These values are gathered from the members' own records, and the series may have further members that aren't given here. A pair of members is compared in the methods that have both. The methods disagree on it if two put it in opposite orders, each by more than any stated margin, and it's otherwise too close to tell if one is within that margin. Signs are counted likewise. A percentage is null where the mean size is within the margin. Agreement between methods doesn't show that they're right.", "quantities": [{"quantity": "the level (+1/−1) from the conduction edge, in eV", "methods_and_checks": ["Plane-wave PAW DFT, in periodic amorphous cells of about 72 metal atoms that a learned potential quenched and r²SCAN relaxed. r²SCAN found the structures, and the hybrids are single points there. DD-PBE0 has 1/ε∞ of exact exchange, and HISS is a double range-separated hybrid. \"HSE06, relaxed\" is no single point, but has each structure converged again in HSE06. At each charge DFT relaxed starting structures about the site, and for a full shell that stayed there a learned potential proposed more. The lowest form at the site was taken, which needn't be the lowest in the cell. Where hops were searched, it then settled, step by step, into any lower minimum that it reaches with its electrons kept, either over less than 0.2 eV or, if that minimum is no hop away, by a way no higher than its lowest hop. Values are for the settled form unless they say otherwise. H was searched throughout one sphere, of radius 3.5 Å about an O, so its forms lie at different places. At +1 it's a hydroxyl. At −1 it was searched as H⁻ on metal, and separately as a hydroxyl beside two electrons that metals trap within 4.2 Å of the H, and a level takes the lower of those in each method unless it says otherwise. That second search mostly began by drawing two metals together as the O between them made way. It had no learned potential, hops or settling, so how fast its form arises is unknown, and charge 0 wasn't started from it. A formation energy has the Fermi level at the conduction edge, counts O from ½O₂ and H from ½H₂ at rest, and has Kumagai and Oba's correction for a charge's images. A level (q/q′) is the Fermi level at which those charges tie. Levels are counted from the same method's conduction edge in the perfect cell, with its atoms at rest, so a negative one is in the gap and a positive one in the band. A site that has no such form, as one that traps nothing, has no value. From each method's conduction edge, 29 levels lay on average 0.57 eV higher in r²SCAN than in the RPA with G₀W₀'s edge, and 0.40 higher in HSE06 (19 and 14% of G₀W₀'s gap). DD-PBE0's and HISS's differed from the RPA's by 2 and 5% of it (root mean squares), though their gaps are 17% wider. In a larger sample r²SCAN's offset from the RPA was about 60% greater in Ga₂O₃ than in In-rich films, and HSE06's 35% (from seven and eight levels), so both probably understate a fall in levels with Ga. Shallow forms may ionise in a larger cell, and are commonest in films with little Ga. We found no measured thermodynamic level or formation energy of this defect in an amorphous film, so those and their trends with composition are unchecked. r²SCAN and HSE06 make H a shallow donor in crystalline ZnO, In₂O₃ and β-Ga₂O₃, as H or muonium is observed to be, while DD-PBE0 and HISS put its (+1/−1) level 0.3 eV under β-Ga₂O₃'s conduction edge. In dense amorphous InGaZnO₄ each method makes the lowest H⁺ stabler than the lowest H⁻ up to the conduction edge, in all eight cells, and in HSE06 no neutral atom was stable at any of 58 sites, as measured carriers and muons imply. A hydroxyl beside two trapped electrons, which was searched after that check, is stabler than the cell's lowest H⁺ at the edge in one of them in DD-PBE0 and HISS, and in none in r²SCAN or HSE06. With no bar set, H⁻'s filled level there (at the 50 or so sites where it stood out from the valence band) was on average 27% shallower in HSE06 than a measured state that grows with H but may be OH's, and 3 to 6% deeper in HISS and DD-PBE0. Five of hydrogen's harmonic wavenumbers in crystalline ZnO and In₂O₃ were 5.3% from measured ones in r²SCAN (root mean square, with the stretches' anharmonicity taken out), which just misses our bar of 5%. HSE06's gap of amorphous InGaZnO₄ is 21% under measured ones, and DD-PBE0's and HISS's are 8 to 9% over."], "members": [{"member": "cell 1, site 112", "r²SCAN": 0.9, "HSE06": 0.6, "DD-PBE0": 0.26, "HISS": 0.24, "HSE06, relaxed": 0.55}, {"member": "cell 1, site 117", "note": "Its trapped form is shallow in r²SCAN.", "DD-PBE0": 0.71, "HISS": 0.78, "HSE06, relaxed": 1.0}, {"member": "cell 1, site 143", "r²SCAN": 1.14, "HSE06": 1.02, "DD-PBE0": 0.69, "HISS": 0.69, "HSE06, relaxed": 0.99}, {"member": "cell 1, site 152", "r²SCAN": 1.19, "HSE06": 1.0, "DD-PBE0": 0.66, "HISS": 0.7, "HSE06, relaxed": 0.97}, {"member": "cell 2, site 126", "note": "Its trapped form is shallow in r²SCAN.", "r²SCAN": 1.03, "HSE06": 0.86, "DD-PBE0": 0.53, "HISS": 0.56, "HSE06, relaxed": 0.83}, {"member": "cell 2, site 127", "note": "Its trapped form is shallow in r²SCAN.", "r²SCAN": 0.92, "HSE06": 0.75, "DD-PBE0": 0.42, "HISS": 0.57, "HSE06, relaxed": 0.72}, {"member": "cell 2, site 155", "r²SCAN": 0.94, "HSE06": 0.77, "DD-PBE0": 0.44, "HISS": 0.54, "HSE06, relaxed": 0.74}, {"member": "cell 2, site 161", "r²SCAN": 0.58, "HSE06": 0.5, "DD-PBE0": 0.17, "HISS": 0.31, "HSE06, relaxed": 0.46}, {"member": "cell 3, site 121", "r²SCAN": 0.75, "HSE06": 0.63, "DD-PBE0": 0.29, "HISS": 0.41, "HSE06, relaxed": 0.59}, {"member": "cell 3, site 135", "note": "Its trapped form is shallow in r²SCAN.", "r²SCAN": 1.02, "HISS": 0.78, "HSE06, relaxed": 0.87}, {"member": "cell 3, site 151", "note": "Its trapped form is shallow in r²SCAN.", "r²SCAN": 0.95, "HSE06": 0.77, "DD-PBE0": 0.44, "HISS": 0.48, "HSE06, relaxed": 0.72}, {"member": "cell 3, site 74", "note": "Its trapped form is shallow in r²SCAN.", "r²SCAN": 0.78, "DD-PBE0": 0.28, "HISS": 0.39, "HSE06, relaxed": 0.57}, {"member": "cell 4, site 109", "note": "Its trapped form is shallow in r²SCAN.", "r²SCAN": 0.97, "HSE06": 0.86, "DD-PBE0": 0.55, "HISS": 0.73, "HSE06, relaxed": 0.82}, {"member": "cell 4, site 117", "r²SCAN": 1.06, "HSE06": 0.84, "DD-PBE0": 0.5, "HISS": 0.5, "HSE06, relaxed": 0.79}, {"member": "cell 4, site 155", "note": "Its trapped form is shallow in r²SCAN.", "r²SCAN": 1.06, "HSE06": 0.86, "DD-PBE0": 0.53, "HISS": 0.63}, {"member": "cell 4, site 84", "note": "Its trapped form is shallow in r²SCAN.", "r²SCAN": 0.88, "HSE06": 0.72, "DD-PBE0": 0.41, "HISS": 0.53, "HSE06, relaxed": 0.65}, {"member": "cell 5, site 106", "r²SCAN": 1.02, "HSE06": 0.82, "DD-PBE0": 0.48, "HISS": 0.5, "HSE06, relaxed": 0.75}, {"member": "cell 5, site 154", "note": "Its trapped form is shallow in r²SCAN.", "r²SCAN": 0.67, "HSE06": 0.53, "DD-PBE0": 0.2, "HISS": 0.33, "HSE06, relaxed": 0.49}, {"member": "cell 5, site 73", "r²SCAN": 0.91, "HSE06": 0.66, "DD-PBE0": 0.33, "HISS": 0.39, "HSE06, relaxed": 0.64}, {"member": "cell 5, site 88", "note": "Its trapped form is shallow in r²SCAN.", "r²SCAN": 0.84, "HSE06": 0.7, "DD-PBE0": 0.37, "HISS": 0.48, "HSE06, relaxed": 0.67}, {"member": "cell 6, site 119", "r²SCAN": 0.95, "HSE06": 0.86, "DD-PBE0": 0.52, "HISS": 0.53, "HSE06, relaxed": 0.83}, {"member": "cell 6, site 121", "r²SCAN": 1.23, "DD-PBE0": 0.7, "HISS": 0.68, "HSE06, relaxed": 1.01}, {"member": "cell 6, site 136", "HSE06": 1.01, "DD-PBE0": 0.67, "HISS": 0.66, "HSE06, relaxed": 0.98}, {"member": "cell 6, site 148", "note": "Its trapped form is shallow in r²SCAN.", "r²SCAN": 0.9, "HSE06": 0.71, "DD-PBE0": 0.38, "HISS": 0.4, "HSE06, relaxed": 0.68}, {"member": "cell 7, site 115", "r²SCAN": 0.84, "HSE06": 0.63, "DD-PBE0": 0.3, "HSE06, relaxed": 0.6}, {"member": "cell 7, site 161", "r²SCAN": 1.0, "HSE06": 0.77, "DD-PBE0": 0.43, "HISS": 0.45, "HSE06, relaxed": 0.74}, {"member": "cell 7, site 72", "note": "Its trapped form is shallow in r²SCAN.", "r²SCAN": 0.79, "HSE06": 0.58, "DD-PBE0": 0.24, "HISS": 0.26, "HSE06, relaxed": 0.54}, {"member": "cell 7, site 80", "r²SCAN": 0.33, "HSE06": 0.1, "DD-PBE0": -0.24, "HISS": -0.16, "HSE06, relaxed": 0.05}]}, {"quantity": "the level (+1/−1) from the conduction edge once each charge has made the most downhill of its lowest few hops, if any, in eV", "methods_and_checks": ["Plane-wave PAW DFT, in periodic amorphous cells of about 72 metal atoms that a learned potential quenched and r²SCAN relaxed. r²SCAN found the structures, and the hybrids are single points there. DD-PBE0 has 1/ε∞ of exact exchange, and HISS is a double range-separated hybrid. \"HSE06, relaxed\" is no single point, but has each structure converged again in HSE06. At each charge DFT relaxed starting structures about the site, and for a full shell that stayed there a learned potential proposed more. The lowest form at the site was taken, which needn't be the lowest in the cell. Where hops were searched, it then settled, step by step, into any lower minimum that it reaches with its electrons kept, either over less than 0.2 eV or, if that minimum is no hop away, by a way no higher than its lowest hop. Values are for the settled form unless they say otherwise. H was searched throughout one sphere, of radius 3.5 Å about an O, so its forms lie at different places. At +1 it's a hydroxyl. At −1 it was searched as H⁻ on metal, and separately as a hydroxyl beside two electrons that metals trap within 4.2 Å of the H, and a level takes the lower of those in each method unless it says otherwise. That second search mostly began by drawing two metals together as the O between them made way. It had no learned potential, hops or settling, so how fast its form arises is unknown, and charge 0 wasn't started from it. A formation energy has the Fermi level at the conduction edge, counts O from ½O₂ and H from ½H₂ at rest, and has Kumagai and Oba's correction for a charge's images. A level (q/q′) is the Fermi level at which those charges tie. Levels are counted from the same method's conduction edge in the perfect cell, with its atoms at rest, so a negative one is in the gap and a positive one in the band. A site that has no such form, as one that traps nothing, has no value. From each method's conduction edge, 29 levels lay on average 0.57 eV higher in r²SCAN than in the RPA with G₀W₀'s edge, and 0.40 higher in HSE06 (19 and 14% of G₀W₀'s gap). DD-PBE0's and HISS's differed from the RPA's by 2 and 5% of it (root mean squares), though their gaps are 17% wider. In a larger sample r²SCAN's offset from the RPA was about 60% greater in Ga₂O₃ than in In-rich films, and HSE06's 35% (from seven and eight levels), so both probably understate a fall in levels with Ga. Shallow forms may ionise in a larger cell, and are commonest in films with little Ga. We found no measured thermodynamic level or formation energy of this defect in an amorphous film, so those and their trends with composition are unchecked. r²SCAN and HSE06 make H a shallow donor in crystalline ZnO, In₂O₃ and β-Ga₂O₃, as H or muonium is observed to be, while DD-PBE0 and HISS put its (+1/−1) level 0.3 eV under β-Ga₂O₃'s conduction edge. In dense amorphous InGaZnO₄ each method makes the lowest H⁺ stabler than the lowest H⁻ up to the conduction edge, in all eight cells, and in HSE06 no neutral atom was stable at any of 58 sites, as measured carriers and muons imply. A hydroxyl beside two trapped electrons, which was searched after that check, is stabler than the cell's lowest H⁺ at the edge in one of them in DD-PBE0 and HISS, and in none in r²SCAN or HSE06. With no bar set, H⁻'s filled level there (at the 50 or so sites where it stood out from the valence band) was on average 27% shallower in HSE06 than a measured state that grows with H but may be OH's, and 3 to 6% deeper in HISS and DD-PBE0. Five of hydrogen's harmonic wavenumbers in crystalline ZnO and In₂O₃ were 5.3% from measured ones in r²SCAN (root mean square, with the stretches' anharmonicity taken out), which just misses our bar of 5%. HSE06's gap of amorphous InGaZnO₄ is 21% under measured ones, and DD-PBE0's and HISS's are 8 to 9% over."], "members": [{"member": "cell 1, site 112", "r²SCAN": 0.9, "HSE06": 0.6, "DD-PBE0": 0.26, "HISS": 0.24, "HSE06, relaxed": 0.55}, {"member": "cell 1, site 117", "note": "Its trapped form is shallow in r²SCAN.", "r²SCAN": 1.37, "HSE06": 1.21, "DD-PBE0": 0.88, "HSE06, relaxed": 1.17}, {"member": "cell 1, site 143", "r²SCAN": 1.14, "HSE06": 1.02, "DD-PBE0": 0.69, "HISS": 0.69, "HSE06, relaxed": 0.99}, {"member": "cell 1, site 152", "r²SCAN": 1.0, "HSE06": 0.83, "DD-PBE0": 0.48, "HISS": 0.39, "HSE06, relaxed": 0.79}, {"member": "cell 2, site 126", "note": "Its trapped form is shallow in r²SCAN.", "r²SCAN": 1.03, "HSE06": 0.86, "DD-PBE0": 0.53, "HISS": 0.56, "HSE06, relaxed": 0.83}, {"member": "cell 2, site 127", "note": "Its trapped form is shallow in r²SCAN.", "r²SCAN": 0.92, "HSE06": 0.75, "DD-PBE0": 0.42, "HISS": 0.57, "HSE06, relaxed": 0.72}, {"member": "cell 2, site 155", "r²SCAN": 0.94, "HSE06": 0.77, "DD-PBE0": 0.44, "HISS": 0.54, "HSE06, relaxed": 0.74}, {"member": "cell 2, site 161", "r²SCAN": 0.58, "HSE06": 0.5, "DD-PBE0": 0.17, "HISS": 0.31, "HSE06, relaxed": 0.46}, {"member": "cell 3, site 121", "r²SCAN": 0.72, "HSE06": 0.59, "DD-PBE0": 0.25, "HISS": 0.26, "HSE06, relaxed": 0.56}, {"member": "cell 3, site 135", "note": "Its trapped form is shallow in r²SCAN.", "r²SCAN": 1.02, "HISS": 0.78, "HSE06, relaxed": 0.87}, {"member": "cell 3, site 151", "note": "Its trapped form is shallow in r²SCAN.", "HSE06": 0.75, "DD-PBE0": 0.41, "HISS": 0.42, "HSE06, relaxed": 0.72}, {"member": "cell 3, site 74", "note": "Its trapped form is shallow in r²SCAN.", "r²SCAN": 0.68, "HSE06": 0.54, "DD-PBE0": 0.2, "HISS": 0.29, "HSE06, relaxed": 0.5}, {"member": "cell 4, site 109", "note": "Its trapped form is shallow in r²SCAN.", "r²SCAN": 0.97, "HSE06": 0.86, "DD-PBE0": 0.55, "HISS": 0.73, "HSE06, relaxed": 0.82}, {"member": "cell 4, site 117", "r²SCAN": 1.06, "HSE06": 0.84, "DD-PBE0": 0.5, "HISS": 0.5, "HSE06, relaxed": 0.79}, {"member": "cell 4, site 155", "note": "Its trapped form is shallow in r²SCAN.", "r²SCAN": 1.06, "HSE06": 0.86, "DD-PBE0": 0.53, "HISS": 0.63}, {"member": "cell 4, site 84", "note": "Its trapped form is shallow in r²SCAN.", "r²SCAN": 0.88, "HSE06": 0.72, "DD-PBE0": 0.41, "HISS": 0.53, "HSE06, relaxed": 0.65}, {"member": "cell 5, site 106", "r²SCAN": 1.02, "HSE06": 0.82, "DD-PBE0": 0.48, "HISS": 0.5, "HSE06, relaxed": 0.75}, {"member": "cell 5, site 154", "note": "Its trapped form is shallow in r²SCAN.", "r²SCAN": 0.67, "HSE06": 0.53, "DD-PBE0": 0.2, "HISS": 0.33, "HSE06, relaxed": 0.49}, {"member": "cell 5, site 73", "r²SCAN": 0.91, "HSE06": 0.66, "DD-PBE0": 0.33, "HISS": 0.39, "HSE06, relaxed": 0.64}, {"member": "cell 5, site 88", "note": "Its trapped form is shallow in r²SCAN.", "r²SCAN": 0.91, "HSE06": 0.76, "DD-PBE0": 0.43, "HISS": 0.49, "HSE06, relaxed": 0.73}, {"member": "cell 6, site 119", "r²SCAN": 0.95, "HSE06": 0.86, "DD-PBE0": 0.52, "HISS": 0.53, "HSE06, relaxed": 0.83}, {"member": "cell 6, site 121", "r²SCAN": 1.23, "DD-PBE0": 0.7, "HISS": 0.68, "HSE06, relaxed": 1.01}, {"member": "cell 6, site 136", "HSE06": 1.01, "DD-PBE0": 0.67, "HISS": 0.66, "HSE06, relaxed": 0.98}, {"member": "cell 6, site 148", "note": "Its trapped form is shallow in r²SCAN.", "r²SCAN": 0.9, "HSE06": 0.71, "DD-PBE0": 0.38, "HISS": 0.4, "HSE06, relaxed": 0.68}, {"member": "cell 7, site 115", "r²SCAN": 0.94, "HSE06": 0.76, "DD-PBE0": 0.43, "HISS": 0.52, "HSE06, relaxed": 0.72}, {"member": "cell 7, site 161", "r²SCAN": 1.05, "DD-PBE0": 0.46, "HISS": 0.48, "HSE06, relaxed": 0.77}, {"member": "cell 7, site 72", "note": "Its trapped form is shallow in r²SCAN.", "r²SCAN": 0.79, "HSE06": 0.58, "DD-PBE0": 0.24, "HISS": 0.26, "HSE06, relaxed": 0.54}, {"member": "cell 7, site 80", "r²SCAN": 0.33, "HSE06": 0.1, "DD-PBE0": -0.24, "HISS": -0.16, "HSE06, relaxed": 0.05}]}, {"quantity": "the formation energy at charge +1, in eV", "methods_and_checks": ["Plane-wave PAW DFT, in periodic amorphous cells of about 72 metal atoms that a learned potential quenched and r²SCAN relaxed. r²SCAN found the structures, and the hybrids are single points there. DD-PBE0 has 1/ε∞ of exact exchange, and HISS is a double range-separated hybrid. \"HSE06, relaxed\" is no single point, but has each structure converged again in HSE06. At each charge DFT relaxed starting structures about the site, and for a full shell that stayed there a learned potential proposed more. The lowest form at the site was taken, which needn't be the lowest in the cell. Where hops were searched, it then settled, step by step, into any lower minimum that it reaches with its electrons kept, either over less than 0.2 eV or, if that minimum is no hop away, by a way no higher than its lowest hop. Values are for the settled form unless they say otherwise. H was searched throughout one sphere, of radius 3.5 Å about an O, so its forms lie at different places. At +1 it's a hydroxyl. At −1 it was searched as H⁻ on metal, and separately as a hydroxyl beside two electrons that metals trap within 4.2 Å of the H, and a level takes the lower of those in each method unless it says otherwise. That second search mostly began by drawing two metals together as the O between them made way. It had no learned potential, hops or settling, so how fast its form arises is unknown, and charge 0 wasn't started from it. A formation energy has the Fermi level at the conduction edge, counts O from ½O₂ and H from ½H₂ at rest, and has Kumagai and Oba's correction for a charge's images. A level (q/q′) is the Fermi level at which those charges tie. Levels are counted from the same method's conduction edge in the perfect cell, with its atoms at rest, so a negative one is in the gap and a positive one in the band. A site that has no such form, as one that traps nothing, has no value. From each method's conduction edge, 29 levels lay on average 0.57 eV higher in r²SCAN than in the RPA with G₀W₀'s edge, and 0.40 higher in HSE06 (19 and 14% of G₀W₀'s gap). DD-PBE0's and HISS's differed from the RPA's by 2 and 5% of it (root mean squares), though their gaps are 17% wider. In a larger sample r²SCAN's offset from the RPA was about 60% greater in Ga₂O₃ than in In-rich films, and HSE06's 35% (from seven and eight levels), so both probably understate a fall in levels with Ga. Shallow forms may ionise in a larger cell, and are commonest in films with little Ga. We found no measured thermodynamic level or formation energy of this defect in an amorphous film, so those and their trends with composition are unchecked. r²SCAN and HSE06 make H a shallow donor in crystalline ZnO, In₂O₃ and β-Ga₂O₃, as H or muonium is observed to be, while DD-PBE0 and HISS put its (+1/−1) level 0.3 eV under β-Ga₂O₃'s conduction edge. In dense amorphous InGaZnO₄ each method makes the lowest H⁺ stabler than the lowest H⁻ up to the conduction edge, in all eight cells, and in HSE06 no neutral atom was stable at any of 58 sites, as measured carriers and muons imply. A hydroxyl beside two trapped electrons, which was searched after that check, is stabler than the cell's lowest H⁺ at the edge in one of them in DD-PBE0 and HISS, and in none in r²SCAN or HSE06. With no bar set, H⁻'s filled level there (at the 50 or so sites where it stood out from the valence band) was on average 27% shallower in HSE06 than a measured state that grows with H but may be OH's, and 3 to 6% deeper in HISS and DD-PBE0. Five of hydrogen's harmonic wavenumbers in crystalline ZnO and In₂O₃ were 5.3% from measured ones in r²SCAN (root mean square, with the stretches' anharmonicity taken out), which just misses our bar of 5%. HSE06's gap of amorphous InGaZnO₄ is 21% under measured ones, and DD-PBE0's and HISS's are 8 to 9% over."], "members": [{"member": "cell 1, site 112", "note": "Its own metals are InGa.", "r²SCAN": -0.92, "HSE06": -0.75, "DD-PBE0": -0.41, "HISS": -0.4, "HSE06, relaxed": -0.71}, {"member": "cell 1, site 117", "note": "Its own metals are In2Zn.", "r²SCAN": -1.1, "DD-PBE0": -0.71, "HISS": -0.75, "HSE06, relaxed": -1.01}, {"member": "cell 1, site 143", "note": "Its own metals are Zn3.", "r²SCAN": -1.36, "HSE06": -1.37, "HSE06, relaxed": -1.34}, {"member": "cell 1, site 152", "note": "Its own metals are GaZn2.", "HSE06": -0.87, "DD-PBE0": -0.54, "HISS": -0.55, "HSE06, relaxed": -0.84}, {"member": "cell 2, site 126", "note": "Its own metals are InZn2.", "r²SCAN": -1.03, "HSE06": -0.84, "DD-PBE0": -0.51, "HISS": -0.46, "HSE06, relaxed": -0.82}, {"member": "cell 2, site 127", "note": "Its own metals are In2Zn.", "r²SCAN": -1.2, "HSE06": -1.09, "DD-PBE0": -0.76, "HISS": -0.91, "HSE06, relaxed": -1.05}, {"member": "cell 2, site 155", "note": "Its own metals are Zn3.", "r²SCAN": -0.8, "HSE06": -0.64, "DD-PBE0": -0.31, "HISS": -0.32}, {"member": "cell 2, site 161", "note": "Its own metals are In2Zn.", "r²SCAN": -1.01, "DD-PBE0": -0.6, "HISS": -0.67, "HSE06, relaxed": -0.88}, {"member": "cell 3, site 121", "note": "Its own metals are In3.", "r²SCAN": -0.71, "HSE06": -0.53, "DD-PBE0": -0.19, "HISS": -0.2, "HSE06, relaxed": -0.49}, {"member": "cell 3, site 135", "note": "Its own metals are In2Zn."}, {"member": "cell 3, site 151", "note": "Its own metals are GaZn.", "HSE06": -0.86, "DD-PBE0": -0.52, "HISS": -0.52}, {"member": "cell 3, site 74", "note": "Its own metals are InGaZn.", "r²SCAN": -0.72, "HSE06": -0.56, "DD-PBE0": -0.22, "HISS": -0.26, "HSE06, relaxed": -0.52}, {"member": "cell 4, site 109", "note": "Its own metals are InZn2.", "r²SCAN": -1.07, "HSE06": -1.0, "DD-PBE0": -0.68, "HISS": -0.85, "HSE06, relaxed": -0.94}, {"member": "cell 4, site 117", "note": "Its own metals are Zn3.", "r²SCAN": -1.22, "HSE06": -1.08, "DD-PBE0": -0.75, "HISS": -0.74, "HSE06, relaxed": -1.01}, {"member": "cell 4, site 155", "note": "Its own metals are In2Zn.", "r²SCAN": -1.06, "HSE06": -0.92, "DD-PBE0": -0.58, "HISS": -0.58, "HSE06, relaxed": -0.85}, {"member": "cell 4, site 84", "note": "Its own metals are InZn2.", "r²SCAN": -1.42, "HSE06": -1.34, "DD-PBE0": -1.01, "HISS": -1.13, "HSE06, relaxed": -1.28}, {"member": "cell 5, site 106", "note": "Its own metals are InZn.", "r²SCAN": -1.17, "DD-PBE0": -0.56, "HISS": -0.49, "HSE06, relaxed": -0.83}, {"member": "cell 5, site 154", "note": "Its own metals are InGaZn.", "r²SCAN": -0.74, "DD-PBE0": -0.28, "HISS": -0.35, "HSE06, relaxed": -0.57}, {"member": "cell 5, site 73", "note": "Its own metals are In2Zn.", "HSE06": -0.72, "DD-PBE0": -0.39, "HISS": -0.46, "HSE06, relaxed": -0.71}, {"member": "cell 5, site 88", "note": "Its own metals are In2Zn.", "r²SCAN": -0.84, "HSE06": -0.7, "DD-PBE0": -0.37, "HISS": -0.43, "HSE06, relaxed": -0.66}, {"member": "cell 6, site 119", "note": "Its own metals are InZn2.", "r²SCAN": -0.79, "HSE06": -0.69, "DD-PBE0": -0.36, "HISS": -0.42, "HSE06, relaxed": -0.66}, {"member": "cell 6, site 121", "note": "Its own metals are In2Zn.", "r²SCAN": -0.85, "HSE06": -0.67, "HISS": -0.3, "HSE06, relaxed": -0.65}, {"member": "cell 6, site 136", "note": "Its own metals are In3.", "r²SCAN": -0.96, "HSE06": -0.82, "DD-PBE0": -0.49, "HISS": -0.54, "HSE06, relaxed": -0.78}, {"member": "cell 6, site 148", "note": "Its own metals are In3.", "r²SCAN": -1.0, "HSE06": -0.85, "DD-PBE0": -0.52, "HISS": -0.5, "HSE06, relaxed": -0.83}, {"member": "cell 7, site 115", "note": "Its own metals are Zn3.", "r²SCAN": -0.8, "HSE06": -0.6, "DD-PBE0": -0.26, "HISS": -0.22, "HSE06, relaxed": -0.57}, {"member": "cell 7, site 161", "note": "Its own metals are InZn2.", "r²SCAN": -0.85, "HSE06": -0.66, "DD-PBE0": -0.33, "HSE06, relaxed": -0.63}, {"member": "cell 7, site 72", "note": "Its own metals are InGaZn.", "r²SCAN": -0.82, "HSE06": -0.6, "DD-PBE0": -0.26, "HISS": -0.21, "HSE06, relaxed": -0.56}, {"member": "cell 7, site 80", "note": "Its own metals are Zn3.", "r²SCAN": -1.0, "HSE06": -0.86, "DD-PBE0": -0.52, "HISS": -0.58, "HSE06, relaxed": -0.82}]}, {"quantity": "the formation energy at charge −1, in eV", "methods_and_checks": ["Plane-wave PAW DFT, in periodic amorphous cells of about 72 metal atoms that a learned potential quenched and r²SCAN relaxed. r²SCAN found the structures, and the hybrids are single points there. DD-PBE0 has 1/ε∞ of exact exchange, and HISS is a double range-separated hybrid. \"HSE06, relaxed\" is no single point, but has each structure converged again in HSE06. At each charge DFT relaxed starting structures about the site, and for a full shell that stayed there a learned potential proposed more. The lowest form at the site was taken, which needn't be the lowest in the cell. Where hops were searched, it then settled, step by step, into any lower minimum that it reaches with its electrons kept, either over less than 0.2 eV or, if that minimum is no hop away, by a way no higher than its lowest hop. Values are for the settled form unless they say otherwise. H was searched throughout one sphere, of radius 3.5 Å about an O, so its forms lie at different places. At +1 it's a hydroxyl. At −1 it was searched as H⁻ on metal, and separately as a hydroxyl beside two electrons that metals trap within 4.2 Å of the H, and a level takes the lower of those in each method unless it says otherwise. That second search mostly began by drawing two metals together as the O between them made way. It had no learned potential, hops or settling, so how fast its form arises is unknown, and charge 0 wasn't started from it. A formation energy has the Fermi level at the conduction edge, counts O from ½O₂ and H from ½H₂ at rest, and has Kumagai and Oba's correction for a charge's images. A level (q/q′) is the Fermi level at which those charges tie. Levels are counted from the same method's conduction edge in the perfect cell, with its atoms at rest, so a negative one is in the gap and a positive one in the band. A site that has no such form, as one that traps nothing, has no value. From each method's conduction edge, 29 levels lay on average 0.57 eV higher in r²SCAN than in the RPA with G₀W₀'s edge, and 0.40 higher in HSE06 (19 and 14% of G₀W₀'s gap). DD-PBE0's and HISS's differed from the RPA's by 2 and 5% of it (root mean squares), though their gaps are 17% wider. In a larger sample r²SCAN's offset from the RPA was about 60% greater in Ga₂O₃ than in In-rich films, and HSE06's 35% (from seven and eight levels), so both probably understate a fall in levels with Ga. Shallow forms may ionise in a larger cell, and are commonest in films with little Ga. We found no measured thermodynamic level or formation energy of this defect in an amorphous film, so those and their trends with composition are unchecked. r²SCAN and HSE06 make H a shallow donor in crystalline ZnO, In₂O₃ and β-Ga₂O₃, as H or muonium is observed to be, while DD-PBE0 and HISS put its (+1/−1) level 0.3 eV under β-Ga₂O₃'s conduction edge. In dense amorphous InGaZnO₄ each method makes the lowest H⁺ stabler than the lowest H⁻ up to the conduction edge, in all eight cells, and in HSE06 no neutral atom was stable at any of 58 sites, as measured carriers and muons imply. A hydroxyl beside two trapped electrons, which was searched after that check, is stabler than the cell's lowest H⁺ at the edge in one of them in DD-PBE0 and HISS, and in none in r²SCAN or HSE06. With no bar set, H⁻'s filled level there (at the 50 or so sites where it stood out from the valence band) was on average 27% shallower in HSE06 than a measured state that grows with H but may be OH's, and 3 to 6% deeper in HISS and DD-PBE0. Five of hydrogen's harmonic wavenumbers in crystalline ZnO and In₂O₃ were 5.3% from measured ones in r²SCAN (root mean square, with the stretches' anharmonicity taken out), which just misses our bar of 5%. HSE06's gap of amorphous InGaZnO₄ is 21% under measured ones, and DD-PBE0's and HISS's are 8 to 9% over."], "members": [{"member": "cell 1, site 112", "HSE06": 0.45, "DD-PBE0": 0.11, "HISS": 0.09, "HSE06, relaxed": 0.4}, {"member": "cell 1, site 117", "note": "Its trapped form is shallow in r²SCAN.", "r²SCAN": 1.21, "DD-PBE0": 0.72, "HISS": 0.8, "HSE06, relaxed": 0.99}, {"member": "cell 1, site 143", "r²SCAN": 0.91, "HSE06": 0.68, "DD-PBE0": 0.35, "HISS": 0.23, "HSE06, relaxed": 0.64}, {"member": "cell 1, site 152", "r²SCAN": 1.34, "HSE06": 1.13, "DD-PBE0": 0.78, "HISS": 0.85, "HSE06, relaxed": 1.09}, {"member": "cell 2, site 126", "note": "Its trapped form is shallow in r²SCAN.", "r²SCAN": 1.03, "HSE06": 0.88, "DD-PBE0": 0.55, "HISS": 0.67, "HSE06, relaxed": 0.84}, {"member": "cell 2, site 127", "note": "Its trapped form is shallow in r²SCAN.", "r²SCAN": 0.63, "HSE06": 0.41, "DD-PBE0": 0.08, "HISS": 0.23, "HSE06, relaxed": 0.38}, {"member": "cell 2, site 155", "r²SCAN": 1.07, "HSE06": 0.9, "DD-PBE0": 0.56, "HISS": 0.75, "HSE06, relaxed": 0.86}, {"member": "cell 2, site 161", "r²SCAN": 0.16, "HSE06": 0.06, "DD-PBE0": -0.27, "HISS": -0.05, "HSE06, relaxed": 0.03}, {"member": "cell 3, site 121", "r²SCAN": 0.78, "HSE06": 0.73, "DD-PBE0": 0.4, "HISS": 0.63, "HSE06, relaxed": 0.7}, {"member": "cell 3, site 135", "note": "Its trapped form is shallow in r²SCAN.", "r²SCAN": 1.12, "HSE06": 0.92, "DD-PBE0": 0.6, "HISS": 0.75, "HSE06, relaxed": 0.86}, {"member": "cell 3, site 151", "note": "Its trapped form is shallow in r²SCAN.", "r²SCAN": 0.86, "HSE06": 0.69, "DD-PBE0": 0.37, "HISS": 0.44, "HSE06, relaxed": 0.64}, {"member": "cell 3, site 74", "note": "Its trapped form is shallow in r²SCAN.", "r²SCAN": 0.85, "HSE06": 0.66, "HISS": 0.52, "HSE06, relaxed": 0.62}, {"member": "cell 4, site 109", "note": "Its trapped form is shallow in r²SCAN.", "r²SCAN": 0.87, "HSE06": 0.73, "DD-PBE0": 0.42, "HISS": 0.62, "HSE06, relaxed": 0.69}, {"member": "cell 4, site 117", "r²SCAN": 0.9, "HSE06": 0.6, "DD-PBE0": 0.26, "HISS": 0.26, "HSE06, relaxed": 0.57}, {"member": "cell 4, site 155", "note": "Its trapped form is shallow in r²SCAN.", "r²SCAN": 1.05, "HSE06": 0.8, "DD-PBE0": 0.48, "HISS": 0.69}, {"member": "cell 4, site 84", "note": "Its trapped form is shallow in r²SCAN.", "HSE06": 0.1, "DD-PBE0": -0.2, "HISS": -0.07, "HSE06, relaxed": 0.03}, {"member": "cell 5, site 106", "r²SCAN": 0.88, "HSE06": 0.75, "DD-PBE0": 0.41, "HISS": 0.52, "HSE06, relaxed": 0.67}, {"member": "cell 5, site 154", "note": "Its trapped form is shallow in r²SCAN.", "r²SCAN": 0.6, "HSE06": 0.45, "DD-PBE0": 0.13, "HISS": 0.31, "HSE06, relaxed": 0.42}, {"member": "cell 5, site 73", "DD-PBE0": 0.28, "HISS": 0.32, "HSE06, relaxed": 0.56}, {"member": "cell 5, site 88", "note": "Its trapped form is shallow in r²SCAN.", "r²SCAN": 0.83, "HSE06": 0.71, "DD-PBE0": 0.38, "HISS": 0.52, "HSE06, relaxed": 0.67}, {"member": "cell 6, site 119", "r²SCAN": 1.12, "HSE06": 1.02, "DD-PBE0": 0.67, "HISS": 0.63, "HSE06, relaxed": 1.0}, {"member": "cell 6, site 121", "r²SCAN": 1.6, "HSE06": 1.41, "DD-PBE0": 1.06, "HISS": 1.07, "HSE06, relaxed": 1.36}, {"member": "cell 6, site 136", "r²SCAN": 1.35, "HSE06": 1.2, "DD-PBE0": 0.85, "HISS": 0.77, "HSE06, relaxed": 1.17}, {"member": "cell 6, site 148", "note": "Its trapped form is shallow in r²SCAN.", "r²SCAN": 0.8, "HSE06": 0.57, "DD-PBE0": 0.24, "HISS": 0.3, "HSE06, relaxed": 0.53}, {"member": "cell 7, site 115", "r²SCAN": 0.87, "HSE06": 0.67, "DD-PBE0": 0.33, "HSE06, relaxed": 0.62}, {"member": "cell 7, site 161", "r²SCAN": 1.14, "DD-PBE0": 0.54, "HISS": 0.55, "HSE06, relaxed": 0.85}, {"member": "cell 7, site 72", "note": "Its trapped form is shallow in r²SCAN.", "r²SCAN": 0.77, "HSE06": 0.56, "DD-PBE0": 0.22, "HISS": 0.31, "HSE06, relaxed": 0.52}, {"member": "cell 7, site 80", "HSE06": -0.66, "DD-PBE0": -1.0, "HSE06, relaxed": -0.73}]}, {"quantity": "the level (+1/−1) from the conduction edge with H⁻ alone at −1, in eV", "methods_and_checks": ["Plane-wave PAW DFT, in periodic amorphous cells of about 72 metal atoms that a learned potential quenched and r²SCAN relaxed. r²SCAN found the structures, and the hybrids are single points there. DD-PBE0 has 1/ε∞ of exact exchange, and HISS is a double range-separated hybrid. \"HSE06, relaxed\" is no single point, but has each structure converged again in HSE06. At each charge DFT relaxed starting structures about the site, and for a full shell that stayed there a learned potential proposed more. The lowest form at the site was taken, which needn't be the lowest in the cell. Where hops were searched, it then settled, step by step, into any lower minimum that it reaches with its electrons kept, either over less than 0.2 eV or, if that minimum is no hop away, by a way no higher than its lowest hop. Values are for the settled form unless they say otherwise. H was searched throughout one sphere, of radius 3.5 Å about an O, so its forms lie at different places. At +1 it's a hydroxyl. At −1 it was searched as H⁻ on metal, and separately as a hydroxyl beside two electrons that metals trap within 4.2 Å of the H, and a level takes the lower of those in each method unless it says otherwise. That second search mostly began by drawing two metals together as the O between them made way. It had no learned potential, hops or settling, so how fast its form arises is unknown, and charge 0 wasn't started from it. A formation energy has the Fermi level at the conduction edge, counts O from ½O₂ and H from ½H₂ at rest, and has Kumagai and Oba's correction for a charge's images. A level (q/q′) is the Fermi level at which those charges tie. Levels are counted from the same method's conduction edge in the perfect cell, with its atoms at rest, so a negative one is in the gap and a positive one in the band. A site that has no such form, as one that traps nothing, has no value. From each method's conduction edge, 29 levels lay on average 0.57 eV higher in r²SCAN than in the RPA with G₀W₀'s edge, and 0.40 higher in HSE06 (19 and 14% of G₀W₀'s gap). DD-PBE0's and HISS's differed from the RPA's by 2 and 5% of it (root mean squares), though their gaps are 17% wider. In a larger sample r²SCAN's offset from the RPA was about 60% greater in Ga₂O₃ than in In-rich films, and HSE06's 35% (from seven and eight levels), so both probably understate a fall in levels with Ga. Shallow forms may ionise in a larger cell, and are commonest in films with little Ga. We found no measured thermodynamic level or formation energy of this defect in an amorphous film, so those and their trends with composition are unchecked. r²SCAN and HSE06 make H a shallow donor in crystalline ZnO, In₂O₃ and β-Ga₂O₃, as H or muonium is observed to be, while DD-PBE0 and HISS put its (+1/−1) level 0.3 eV under β-Ga₂O₃'s conduction edge. In dense amorphous InGaZnO₄ each method makes the lowest H⁺ stabler than the lowest H⁻ up to the conduction edge, in all eight cells, and in HSE06 no neutral atom was stable at any of 58 sites, as measured carriers and muons imply. A hydroxyl beside two trapped electrons, which was searched after that check, is stabler than the cell's lowest H⁺ at the edge in one of them in DD-PBE0 and HISS, and in none in r²SCAN or HSE06. With no bar set, H⁻'s filled level there (at the 50 or so sites where it stood out from the valence band) was on average 27% shallower in HSE06 than a measured state that grows with H but may be OH's, and 3 to 6% deeper in HISS and DD-PBE0. Five of hydrogen's harmonic wavenumbers in crystalline ZnO and In₂O₃ were 5.3% from measured ones in r²SCAN (root mean square, with the stretches' anharmonicity taken out), which just misses our bar of 5%. HSE06's gap of amorphous InGaZnO₄ is 21% under measured ones, and DD-PBE0's and HISS's are 8 to 9% over."], "members": [{"member": "cell 1, site 112", "r²SCAN": 1.06, "HSE06": 0.88, "DD-PBE0": 0.53, "HISS": 0.46, "HSE06, relaxed": 0.85}, {"member": "cell 1, site 117", "r²SCAN": 1.38, "HSE06": 1.24, "DD-PBE0": 0.9, "HISS": 0.92, "HSE06, relaxed": 1.19}, {"member": "cell 1, site 143", "r²SCAN": 1.14, "HSE06": 1.05, "DD-PBE0": 0.71, "HISS": 0.69, "HSE06, relaxed": 1.01}, {"member": "cell 1, site 152", "r²SCAN": 1.39, "HSE06": 1.24, "DD-PBE0": 0.9, "HISS": 0.92, "HSE06, relaxed": 1.2}, {"member": "cell 2, site 126", "r²SCAN": 1.36, "HSE06": 1.23, "HSE06, relaxed": 1.2}, {"member": "cell 2, site 127", "r²SCAN": 1.12, "HSE06": 1.02, "DD-PBE0": 0.68, "HISS": 0.75, "HSE06, relaxed": 0.99}, {"member": "cell 2, site 155", "r²SCAN": 1.24, "HSE06": 1.12, "DD-PBE0": 0.78}, {"member": "cell 2, site 161", "r²SCAN": 0.86, "HSE06": 0.79, "DD-PBE0": 0.45, "HISS": 0.49, "HSE06, relaxed": 0.75}, {"member": "cell 3, site 121", "r²SCAN": 0.9, "HSE06": 0.78, "DD-PBE0": 0.44, "HISS": 0.48, "HSE06, relaxed": 0.74}, {"member": "cell 3, site 135", "r²SCAN": 1.22, "HSE06": 1.12, "DD-PBE0": 0.78, "HISS": 0.86, "HSE06, relaxed": 1.08}, {"member": "cell 3, site 151", "r²SCAN": 1.03, "HSE06": 0.85, "DD-PBE0": 0.51, "HISS": 0.48, "HSE06, relaxed": 0.82}, {"member": "cell 3, site 74", "HSE06": 0.83, "DD-PBE0": 0.49, "HISS": 0.54, "HSE06, relaxed": 0.8}, {"member": "cell 4, site 109", "r²SCAN": 1.23, "HSE06": 1.14, "HSE06, relaxed": 1.1}, {"member": "cell 4, site 117", "HSE06": 1.05, "DD-PBE0": 0.71, "HISS": 0.72, "HSE06, relaxed": 1.0}, {"member": "cell 4, site 155", "r²SCAN": 1.07, "HSE06": 0.97, "DD-PBE0": 0.63, "HISS": 0.63, "HSE06, relaxed": 0.92}, {"member": "cell 4, site 84", "r²SCAN": 1.51, "HSE06": 1.41, "DD-PBE0": 1.08, "HISS": 1.14, "HSE06, relaxed": 1.38}, {"member": "cell 5, site 106", "r²SCAN": 1.09, "HSE06": 0.91, "DD-PBE0": 0.57, "HISS": 0.56, "HSE06, relaxed": 0.86}, {"member": "cell 5, site 154", "r²SCAN": 0.95, "HSE06": 0.84, "DD-PBE0": 0.5, "HISS": 0.57}, {"member": "cell 5, site 73", "r²SCAN": 1.27, "HSE06": 1.11, "DD-PBE0": 0.78, "HISS": 0.86, "HSE06, relaxed": 1.08}, {"member": "cell 5, site 88", "HSE06": 0.79, "DD-PBE0": 0.45, "HISS": 0.49, "HSE06, relaxed": 0.76}, {"member": "cell 6, site 119", "r²SCAN": 0.95, "HSE06": 0.86, "DD-PBE0": 0.52, "HISS": 0.53, "HSE06, relaxed": 0.83}, {"member": "cell 6, site 121", "r²SCAN": 1.32, "HSE06": 1.17, "DD-PBE0": 0.83, "HISS": 0.78}, {"member": "cell 6, site 136", "HSE06": 1.01, "DD-PBE0": 0.67, "HISS": 0.66, "HSE06, relaxed": 0.98}, {"member": "cell 6, site 148", "r²SCAN": 1.26, "HSE06": 1.1, "DD-PBE0": 0.76, "HISS": 0.69, "HSE06, relaxed": 1.08}, {"member": "cell 7, site 115", "r²SCAN": 1.09, "DD-PBE0": 0.54, "HISS": 0.52, "HSE06, relaxed": 0.86}, {"member": "cell 7, site 161", "r²SCAN": 1.33, "HSE06": 1.18, "DD-PBE0": 0.84, "HISS": 0.84}, {"member": "cell 7, site 72", "r²SCAN": 1.26, "HSE06": 1.05, "DD-PBE0": 0.71, "HISS": 0.66, "HSE06, relaxed": 1.01}, {"member": "cell 7, site 80", "r²SCAN": 0.85, "HSE06": 0.74, "DD-PBE0": 0.39, "HISS": 0.43, "HSE06, relaxed": 0.7}]}, {"quantity": "the formation energy at charge −1 with H⁻ alone, in eV", "methods_and_checks": ["Plane-wave PAW DFT, in periodic amorphous cells of about 72 metal atoms that a learned potential quenched and r²SCAN relaxed. r²SCAN found the structures, and the hybrids are single points there. DD-PBE0 has 1/ε∞ of exact exchange, and HISS is a double range-separated hybrid. \"HSE06, relaxed\" is no single point, but has each structure converged again in HSE06. At each charge DFT relaxed starting structures about the site, and for a full shell that stayed there a learned potential proposed more. The lowest form at the site was taken, which needn't be the lowest in the cell. Where hops were searched, it then settled, step by step, into any lower minimum that it reaches with its electrons kept, either over less than 0.2 eV or, if that minimum is no hop away, by a way no higher than its lowest hop. Values are for the settled form unless they say otherwise. H was searched throughout one sphere, of radius 3.5 Å about an O, so its forms lie at different places. At +1 it's a hydroxyl. At −1 it was searched as H⁻ on metal, and separately as a hydroxyl beside two electrons that metals trap within 4.2 Å of the H, and a level takes the lower of those in each method unless it says otherwise. That second search mostly began by drawing two metals together as the O between them made way. It had no learned potential, hops or settling, so how fast its form arises is unknown, and charge 0 wasn't started from it. A formation energy has the Fermi level at the conduction edge, counts O from ½O₂ and H from ½H₂ at rest, and has Kumagai and Oba's correction for a charge's images. A level (q/q′) is the Fermi level at which those charges tie. Levels are counted from the same method's conduction edge in the perfect cell, with its atoms at rest, so a negative one is in the gap and a positive one in the band. A site that has no such form, as one that traps nothing, has no value. From each method's conduction edge, 29 levels lay on average 0.57 eV higher in r²SCAN than in the RPA with G₀W₀'s edge, and 0.40 higher in HSE06 (19 and 14% of G₀W₀'s gap). DD-PBE0's and HISS's differed from the RPA's by 2 and 5% of it (root mean squares), though their gaps are 17% wider. In a larger sample r²SCAN's offset from the RPA was about 60% greater in Ga₂O₃ than in In-rich films, and HSE06's 35% (from seven and eight levels), so both probably understate a fall in levels with Ga. Shallow forms may ionise in a larger cell, and are commonest in films with little Ga. We found no measured thermodynamic level or formation energy of this defect in an amorphous film, so those and their trends with composition are unchecked. r²SCAN and HSE06 make H a shallow donor in crystalline ZnO, In₂O₃ and β-Ga₂O₃, as H or muonium is observed to be, while DD-PBE0 and HISS put its (+1/−1) level 0.3 eV under β-Ga₂O₃'s conduction edge. In dense amorphous InGaZnO₄ each method makes the lowest H⁺ stabler than the lowest H⁻ up to the conduction edge, in all eight cells, and in HSE06 no neutral atom was stable at any of 58 sites, as measured carriers and muons imply. A hydroxyl beside two trapped electrons, which was searched after that check, is stabler than the cell's lowest H⁺ at the edge in one of them in DD-PBE0 and HISS, and in none in r²SCAN or HSE06. With no bar set, H⁻'s filled level there (at the 50 or so sites where it stood out from the valence band) was on average 27% shallower in HSE06 than a measured state that grows with H but may be OH's, and 3 to 6% deeper in HISS and DD-PBE0. Five of hydrogen's harmonic wavenumbers in crystalline ZnO and In₂O₃ were 5.3% from measured ones in r²SCAN (root mean square, with the stretches' anharmonicity taken out), which just misses our bar of 5%. HSE06's gap of amorphous InGaZnO₄ is 21% under measured ones, and DD-PBE0's and HISS's are 8 to 9% over."], "members": [{"member": "cell 1, site 112", "note": "Its own metals are In.", "r²SCAN": 1.21, "HSE06": 1.01, "DD-PBE0": 0.64, "HISS": 0.51, "HSE06, relaxed": 0.98}, {"member": "cell 1, site 117", "note": "Its own metals are Zn3.", "r²SCAN": 1.65, "HSE06": 1.44, "DD-PBE0": 1.1, "HISS": 1.09, "HSE06, relaxed": 1.38}, {"member": "cell 1, site 143", "note": "Its own metals are Zn2.", "r²SCAN": 0.91, "HSE06": 0.73, "DD-PBE0": 0.37, "HISS": 0.23, "HSE06, relaxed": 0.68}, {"member": "cell 1, site 152", "note": "Its own metals are In.", "r²SCAN": 1.73, "HSE06": 1.6, "DD-PBE0": 1.26, "HISS": 1.3, "HSE06, relaxed": 1.56}, {"member": "cell 2, site 126", "note": "Its own metals are Ga2.", "r²SCAN": 1.7, "HSE06": 1.62, "DD-PBE0": 1.27, "HISS": 1.31, "HSE06, relaxed": 1.59}, {"member": "cell 2, site 127", "note": "Its own metals are InZn.", "HSE06": 0.95, "DD-PBE0": 0.6, "HISS": 0.59, "HSE06, relaxed": 0.92}, {"member": "cell 2, site 155", "note": "Its own metals are Zn2.", "r²SCAN": 1.67, "HSE06": 1.6, "DD-PBE0": 1.25, "HISS": 1.3}, {"member": "cell 2, site 161", "note": "Its own metals are InZn.", "r²SCAN": 0.71, "HSE06": 0.65, "DD-PBE0": 0.3, "HISS": 0.32, "HSE06, relaxed": 0.62}, {"member": "cell 3, site 121", "note": "Its own metals are In2.", "r²SCAN": 1.08, "HSE06": 1.03, "DD-PBE0": 0.69, "HISS": 0.77, "HSE06, relaxed": 1.0}, {"member": "cell 3, site 135", "note": "Its own metals are InZn.", "r²SCAN": 1.51, "HSE06": 1.31, "DD-PBE0": 0.96, "HISS": 0.91, "HSE06, relaxed": 1.28}, {"member": "cell 3, site 151", "note": "Its own metals are InZn.", "r²SCAN": 1.02, "HSE06": 0.85, "DD-PBE0": 0.5, "HISS": 0.44, "HSE06, relaxed": 0.82}, {"member": "cell 3, site 74", "note": "Its own metals are InGa.", "r²SCAN": 1.14, "HSE06": 1.11, "DD-PBE0": 0.76, "HISS": 0.82, "HSE06, relaxed": 1.08}, {"member": "cell 4, site 109", "note": "Its own metals are Zn3.", "r²SCAN": 1.39, "HSE06": 1.28, "DD-PBE0": 0.94, "HISS": 1.02, "HSE06, relaxed": 1.26}, {"member": "cell 4, site 117", "note": "Its own metals are Zn2.", "r²SCAN": 1.08, "HSE06": 1.01, "DD-PBE0": 0.67, "HISS": 0.69, "HSE06, relaxed": 0.99}, {"member": "cell 4, site 155", "note": "Its own metals are Zn2.", "r²SCAN": 1.08, "HSE06": 1.01, "DD-PBE0": 0.67, "HISS": 0.69, "HSE06, relaxed": 0.99}, {"member": "cell 4, site 84", "note": "Its own metals are Zn2.", "r²SCAN": 1.61, "HSE06": 1.49, "DD-PBE0": 1.14, "HSE06, relaxed": 1.48}, {"member": "cell 5, site 106", "note": "Its own metals are InGa.", "r²SCAN": 1.02, "HSE06": 0.92, "DD-PBE0": 0.58, "HISS": 0.63}, {"member": "cell 5, site 154", "note": "Its own metals are Zn2.", "HSE06": 1.07, "DD-PBE0": 0.72, "HISS": 0.78}, {"member": "cell 5, site 73", "note": "Its own metals are InZn3.", "r²SCAN": 1.61, "HSE06": 1.51, "DD-PBE0": 1.17, "HISS": 1.26, "HSE06, relaxed": 1.45}, {"member": "cell 5, site 88", "note": "Its own metals are Zn3.", "r²SCAN": 0.94, "HSE06": 0.88, "DD-PBE0": 0.54, "HISS": 0.54, "HSE06, relaxed": 0.85}, {"member": "cell 6, site 119", "note": "Its own metals are Zn2.", "r²SCAN": 1.12, "HSE06": 1.02, "DD-PBE0": 0.67, "HISS": 0.63, "HSE06, relaxed": 1.0}, {"member": "cell 6, site 121", "note": "Its own metals are InZn.", "r²SCAN": 1.78, "HSE06": 1.68, "DD-PBE0": 1.33, "HISS": 1.27, "HSE06, relaxed": 1.66}, {"member": "cell 6, site 136", "note": "Its own metals are GaZn.", "r²SCAN": 1.35, "HSE06": 1.2, "DD-PBE0": 0.85, "HISS": 0.77, "HSE06, relaxed": 1.17}, {"member": "cell 6, site 148", "note": "Its own metals are In.", "r²SCAN": 1.52, "HSE06": 1.35, "DD-PBE0": 0.99, "HSE06, relaxed": 1.33}, {"member": "cell 7, site 115", "note": "Its own metals are In.", "r²SCAN": 1.37, "HSE06": 1.17, "DD-PBE0": 0.82, "HISS": 0.82, "HSE06, relaxed": 1.14}, {"member": "cell 7, site 161", "note": "Its own metals are Zn2.", "r²SCAN": 1.8, "HSE06": 1.69, "DD-PBE0": 1.35, "HISS": 1.35, "HSE06, relaxed": 1.66}, {"member": "cell 7, site 72", "note": "Its own metals are InGa.", "r²SCAN": 1.7, "HSE06": 1.51, "HISS": 1.11, "HSE06, relaxed": 1.46}, {"member": "cell 7, site 80", "note": "Its own metals are GaZn.", "r²SCAN": 0.69, "DD-PBE0": 0.26, "HISS": 0.28, "HSE06, relaxed": 0.58}]}, {"quantity": "the energy at charge −1 of the hydroxyl beside trapped electrons, over H⁻'s, in eV", "methods_and_checks": ["Plane-wave PAW DFT, in periodic amorphous cells of about 72 metal atoms that a learned potential quenched and r²SCAN relaxed. r²SCAN found the structures, and the hybrids are single points there. DD-PBE0 has 1/ε∞ of exact exchange, and HISS is a double range-separated hybrid. \"HSE06, relaxed\" is no single point, but has each structure converged again in HSE06. At each charge DFT relaxed starting structures about the site, and for a full shell that stayed there a learned potential proposed more. The lowest form at the site was taken, which needn't be the lowest in the cell. Where hops were searched, it then settled, step by step, into any lower minimum that it reaches with its electrons kept, either over less than 0.2 eV or, if that minimum is no hop away, by a way no higher than its lowest hop. Values are for the settled form unless they say otherwise. H was searched throughout one sphere, of radius 3.5 Å about an O, so its forms lie at different places. At +1 it's a hydroxyl. At −1 it was searched as H⁻ on metal, and separately as a hydroxyl beside two electrons that metals trap within 4.2 Å of the H, and a level takes the lower of those in each method unless it says otherwise. That second search mostly began by drawing two metals together as the O between them made way. It had no learned potential, hops or settling, so how fast its form arises is unknown, and charge 0 wasn't started from it. A formation energy has the Fermi level at the conduction edge, counts O from ½O₂ and H from ½H₂ at rest, and has Kumagai and Oba's correction for a charge's images. A level (q/q′) is the Fermi level at which those charges tie. Levels are counted from the same method's conduction edge in the perfect cell, with its atoms at rest, so a negative one is in the gap and a positive one in the band. A site that has no such form, as one that traps nothing, has no value. From each method's conduction edge, 29 levels lay on average 0.57 eV higher in r²SCAN than in the RPA with G₀W₀'s edge, and 0.40 higher in HSE06 (19 and 14% of G₀W₀'s gap). DD-PBE0's and HISS's differed from the RPA's by 2 and 5% of it (root mean squares), though their gaps are 17% wider. In a larger sample r²SCAN's offset from the RPA was about 60% greater in Ga₂O₃ than in In-rich films, and HSE06's 35% (from seven and eight levels), so both probably understate a fall in levels with Ga. Shallow forms may ionise in a larger cell, and are commonest in films with little Ga. We found no measured thermodynamic level or formation energy of this defect in an amorphous film, so those and their trends with composition are unchecked. r²SCAN and HSE06 make H a shallow donor in crystalline ZnO, In₂O₃ and β-Ga₂O₃, as H or muonium is observed to be, while DD-PBE0 and HISS put its (+1/−1) level 0.3 eV under β-Ga₂O₃'s conduction edge. In dense amorphous InGaZnO₄ each method makes the lowest H⁺ stabler than the lowest H⁻ up to the conduction edge, in all eight cells, and in HSE06 no neutral atom was stable at any of 58 sites, as measured carriers and muons imply. A hydroxyl beside two trapped electrons, which was searched after that check, is stabler than the cell's lowest H⁺ at the edge in one of them in DD-PBE0 and HISS, and in none in r²SCAN or HSE06. With no bar set, H⁻'s filled level there (at the 50 or so sites where it stood out from the valence band) was on average 27% shallower in HSE06 than a measured state that grows with H but may be OH's, and 3 to 6% deeper in HISS and DD-PBE0. Five of hydrogen's harmonic wavenumbers in crystalline ZnO and In₂O₃ were 5.3% from measured ones in r²SCAN (root mean square, with the stretches' anharmonicity taken out), which just misses our bar of 5%. HSE06's gap of amorphous InGaZnO₄ is 21% under measured ones, and DD-PBE0's and HISS's are 8 to 9% over."], "members": [{"member": "cell 1, site 112", "r²SCAN": -0.32, "HSE06": -0.55, "DD-PBE0": -0.54, "HISS": -0.43, "HSE06, relaxed": -0.58}, {"member": "cell 1, site 117", "note": "Its trapped form is shallow in r²SCAN.", "r²SCAN": -0.44, "HSE06": -0.4, "DD-PBE0": -0.38, "HISS": -0.29, "HSE06, relaxed": -0.39}, {"member": "cell 1, site 143", "note": "Its trapped form is shallow in r²SCAN.", "r²SCAN": 0.12, "HSE06": -0.05, "DD-PBE0": -0.03, "HISS": 0.18, "HSE06, relaxed": -0.04}, {"member": "cell 1, site 152", "r²SCAN": -0.4, "HISS": -0.45, "HSE06, relaxed": -0.48}, {"member": "cell 2, site 126", "note": "Its trapped form is shallow in r²SCAN.", "r²SCAN": -0.67, "HSE06": -0.74, "DD-PBE0": -0.72, "HISS": -0.64, "HSE06, relaxed": -0.75}, {"member": "cell 2, site 127", "note": "Its trapped form is shallow in r²SCAN.", "r²SCAN": -0.41, "HSE06": -0.54, "DD-PBE0": -0.52, "HISS": -0.36, "HSE06, relaxed": -0.54}, {"member": "cell 2, site 155", "r²SCAN": -0.6, "HSE06": -0.7, "DD-PBE0": -0.69, "HISS": -0.55}, {"member": "cell 2, site 161", "r²SCAN": -0.56, "HSE06": -0.59, "DD-PBE0": -0.57, "HISS": -0.36, "HSE06, relaxed": -0.59}, {"member": "cell 3, site 121", "r²SCAN": -0.3, "HSE06": -0.3, "DD-PBE0": -0.29, "HISS": -0.14, "HSE06, relaxed": -0.29}, {"member": "cell 3, site 135", "note": "Its trapped form is shallow in r²SCAN.", "r²SCAN": -0.39, "HSE06": -0.39, "DD-PBE0": -0.36, "HISS": -0.15, "HSE06, relaxed": -0.42}, {"member": "cell 3, site 151", "note": "Its trapped form is shallow in r²SCAN.", "r²SCAN": -0.16, "HSE06": -0.16, "DD-PBE0": -0.13, "HISS": 0.09, "HSE06, relaxed": -0.19}, {"member": "cell 3, site 74", "note": "Its trapped form is shallow in r²SCAN.", "r²SCAN": -0.29, "HSE06": -0.45, "DD-PBE0": -0.42, "HISS": -0.3, "HSE06, relaxed": -0.46}, {"member": "cell 4, site 109", "note": "Its trapped form is shallow in r²SCAN.", "r²SCAN": -0.53, "HSE06": -0.55, "DD-PBE0": -0.52, "HISS": -0.4, "HSE06, relaxed": -0.57}, {"member": "cell 4, site 117", "r²SCAN": -0.18, "HSE06": -0.41, "DD-PBE0": -0.41, "HISS": -0.42, "HSE06, relaxed": -0.42}, {"member": "cell 4, site 155", "note": "Its trapped form is shallow in r²SCAN.", "r²SCAN": -0.03, "HSE06": -0.21, "DD-PBE0": -0.19, "HISS": 0.01}, {"member": "cell 4, site 84", "note": "Its trapped form is shallow in r²SCAN.", "r²SCAN": -1.26, "HSE06": -1.38, "DD-PBE0": -1.34, "HISS": -1.22, "HSE06, relaxed": -1.45}, {"member": "cell 5, site 106", "r²SCAN": -0.14, "HSE06": -0.17, "DD-PBE0": -0.17, "HISS": -0.11, "HSE06, relaxed": -0.22}, {"member": "cell 5, site 154", "note": "Its trapped form is shallow in r²SCAN.", "r²SCAN": -0.56, "DD-PBE0": -0.59, "HSE06, relaxed": -0.63}, {"member": "cell 5, site 73", "r²SCAN": -0.72, "HSE06": -0.9, "HISS": -0.94, "HSE06, relaxed": -0.9}, {"member": "cell 5, site 88", "note": "Its trapped form is shallow in r²SCAN.", "r²SCAN": -0.11, "HSE06": -0.17, "DD-PBE0": -0.16, "HISS": -0.02, "HSE06, relaxed": -0.18}, {"member": "cell 6, site 119", "HSE06": 0.23, "DD-PBE0": 0.24, "HISS": 0.3, "HSE06, relaxed": 0.23}, {"member": "cell 6, site 121", "r²SCAN": -0.18, "HSE06": -0.27, "DD-PBE0": -0.27, "HISS": -0.2, "HSE06, relaxed": -0.29}, {"member": "cell 6, site 136", "note": "Its trapped form is shallow in r²SCAN.", "r²SCAN": 0.18, "HSE06": 0.18, "DD-PBE0": 0.2, "HISS": 0.44, "HSE06, relaxed": 0.17}, {"member": "cell 6, site 148", "note": "Its trapped form is shallow in r²SCAN.", "r²SCAN": -0.72, "HSE06": -0.78, "DD-PBE0": -0.75, "HISS": -0.59, "HSE06, relaxed": -0.8}, {"member": "cell 7, site 115", "r²SCAN": -0.49, "HSE06": -0.5, "DD-PBE0": -0.48, "HISS": -0.35, "HSE06, relaxed": -0.52}, {"member": "cell 7, site 161", "r²SCAN": -0.66, "HISS": -0.79}, {"member": "cell 7, site 72", "note": "Its trapped form is shallow in r²SCAN.", "HSE06": -0.95, "HISS": -0.8, "HSE06, relaxed": -0.95}, {"member": "cell 7, site 80", "r²SCAN": -1.03, "HSE06": -1.27, "DD-PBE0": -1.26, "HISS": -1.18, "HSE06, relaxed": -1.31}]}, {"quantity": "the barrier of the lowest hop found at charge +1 (the proton moves to another O), in eV", "methods_and_checks": ["Plane-wave PAW DFT, in periodic amorphous cells of about 72 metal atoms that a learned potential quenched and r²SCAN relaxed. r²SCAN found the structures, and the hybrids are single points there. DD-PBE0 has 1/ε∞ of exact exchange, and HISS is a double range-separated hybrid. \"HSE06, relaxed\" is no single point, but has each structure converged again in HSE06. At each charge DFT relaxed starting structures about the site, and for a full shell that stayed there a learned potential proposed more. The lowest form at the site was taken, which needn't be the lowest in the cell. Where hops were searched, it then settled, step by step, into any lower minimum that it reaches with its electrons kept, either over less than 0.2 eV or, if that minimum is no hop away, by a way no higher than its lowest hop. Values are for the settled form unless they say otherwise. H was searched throughout one sphere, of radius 3.5 Å about an O, so its forms lie at different places. At +1 it's a hydroxyl. At −1 it was searched as H⁻ on metal, and separately as a hydroxyl beside two electrons that metals trap within 4.2 Å of the H, and a level takes the lower of those in each method unless it says otherwise. That second search mostly began by drawing two metals together as the O between them made way. It had no learned potential, hops or settling, so how fast its form arises is unknown, and charge 0 wasn't started from it. A hop moves an O or H by over 1.5 Å to another site, or changes what an H is bonded to. It keeps any trapped electrons at every minimum and saddle on its way, and in r²SCAN has a barrier back of at least 0.15 eV. Its barrier is r²SCAN's highest saddle over the start, with no zero-point energy or correction for images. Where it has several, those within 0.1 eV of that one were tested too, and some lower ones, as where its prefactor is large. Its rate adds the waiting time over any of them that lengthens the wait by a quarter or more in some method. An untested one may still be the slowest. A rate is along that one way, and counts no time in any minimum but the start. A hop's end may fall further. A single hop may be undone, so these aren't the activation energies of diffusion. A hop is a site's lowest of its sort in r²SCAN, even where the defect would sooner ionise. A site has no value where none of that sort was converged, and may have none where its search suggests a lower one, so those that have one needn't be typical. Nor has it one in a method in which the hop is shallow, with a filled level at its start or a counted saddle over the conduction edge or within 0.3 eV of it. Against the RPA at the same structures, 36 barriers of defects with H were on average 12% lower in r²SCAN, and 7 to 8% in HSE06 and DD-PBE0, while HISS's scattered by 12%. For 24 of bare vacancies, the root mean square difference was 5% in HSE06 and DD-PBE0, 10% in r²SCAN and 14% in HISS. Converged again in cells eight times as large, in r²SCAN at the lower cutoff, 61 barriers moved by 0.10 eV (root mean square; 12% of their mean), and most where the defect rearranges the film widely. Nine more had saddles whose filled level lay over r²SCAN's conduction edge or within 0.3 eV of it, and at least four of those ionised. Even with their electrons kept at the defect, the nine fell by 25% on average (17% in HSE06 at those structures), and two by over 75%. We found no measurement of single hops in a film, or of H⁻'s, so only H⁺'s long-range diffusion was tested. For H⁺ in crystalline In₂O₃, HSE06's diffusivity at 450 °C was 6 times the measured one, within our bar of 30 times, but its activation energy was 44% (0.21 eV) too high, which misses our bar of 25%. In amorphous InGaZnO₄, HSE06's diffusivity (a geometric mean of eight cells) was off from four measured ones by a factor of 12 (from the logarithms' root mean square), within the bar of 30, being about 12 times too low at 100 °C and 19 times too high at 400. Its activation energy was 54% (0.44 eV) over the slope through those four, which misses the bar of 25%, and the other methods' were 46 to 68% over. The search was widened after the first comparison, in which HSE06 had a factor of 14 and 61%. The four are from one study, by way of a later paper's figure, of films rich in H whose ratio we took to be 1:1:1, and don't lie on one line: deuterium's slope up to 200 °C is 0.89 eV, and H's from 300 °C is 1.29. In crystalline ZnO, where we set no bar as measured slopes disagree, HSE06's diffusivity at 300 °C was about 85 times two measured ones, which traps may lower. Models of films' anneals and transistors' drift that were built on like calculations have missed their tests against measurements."], "members": [{"member": "cell 1, site 112", "note": "Its own metals are InGa.", "r²SCAN": 0.62, "HSE06": 0.66, "DD-PBE0": 0.67, "HISS": 0.8, "HSE06, relaxed": 0.66}, {"member": "cell 1, site 117", "note": "Its own metals are In2Zn.", "r²SCAN": 0.29, "HSE06": 0.31, "DD-PBE0": 0.32, "HISS": 0.38, "HSE06, relaxed": 0.31}, {"member": "cell 1, site 143", "note": "Its own metals are Zn3.", "r²SCAN": 0.64, "HSE06": 0.76, "DD-PBE0": 0.76, "HISS": 0.87, "HSE06, relaxed": 0.76}, {"member": "cell 2, site 126", "note": "Its own metals are InZn2.", "r²SCAN": 0.69, "HSE06": 0.63, "DD-PBE0": 0.64, "HISS": 0.59, "HSE06, relaxed": 0.64}, {"member": "cell 2, site 127", "note": "Its own metals are In2Zn.", "HSE06": 0.49, "DD-PBE0": 0.5, "HISS": 0.59, "HSE06, relaxed": 0.5}, {"member": "cell 2, site 155", "note": "Its own metals are Zn3.", "r²SCAN": 0.43, "HSE06": 0.42, "DD-PBE0": 0.42, "HISS": 0.43, "HSE06, relaxed": 0.43}, {"member": "cell 2, site 161", "note": "Its own metals are In2Zn.", "r²SCAN": 0.24, "HSE06": 0.29, "DD-PBE0": 0.29, "HISS": 0.28, "HSE06, relaxed": 0.29}, {"member": "cell 3, site 121", "note": "Its own metals are In3.", "r²SCAN": 0.49, "HSE06": 0.55, "DD-PBE0": 0.57, "HISS": 0.71, "HSE06, relaxed": 0.56}, {"member": "cell 3, site 151", "note": "Its own metals are GaZn.", "r²SCAN": 0.46, "HSE06": 0.42, "DD-PBE0": 0.41, "HSE06, relaxed": 0.42}, {"member": "cell 3, site 74", "note": "Its own metals are InGaZn.", "r²SCAN": 0.78, "HSE06": 0.79, "HISS": 0.9, "HSE06, relaxed": 0.79}, {"member": "cell 4, site 109", "note": "Its own metals are InZn2.", "r²SCAN": 0.33, "HSE06": 0.39, "DD-PBE0": 0.41, "HISS": 0.54, "HSE06, relaxed": 0.39}, {"member": "cell 4, site 117", "note": "Its own metals are Zn3.", "r²SCAN": 0.76, "HSE06": 0.78, "DD-PBE0": 0.79, "HSE06, relaxed": 0.78}, {"member": "cell 4, site 155", "note": "Its own metals are In2Zn.", "r²SCAN": 0.45, "HSE06": 0.46, "DD-PBE0": 0.46, "HISS": 0.46, "HSE06, relaxed": 0.46}, {"member": "cell 4, site 84", "note": "Its own metals are InZn2.", "r²SCAN": 0.84, "HSE06": 0.91, "DD-PBE0": 0.91, "HISS": 0.98, "HSE06, relaxed": 0.91}, {"member": "cell 5, site 106", "note": "Its own metals are InZn.", "r²SCAN": 0.46, "HSE06": 0.45, "DD-PBE0": 0.45, "HISS": 0.43, "HSE06, relaxed": 0.45}, {"member": "cell 5, site 154", "note": "Its own metals are InGaZn.", "r²SCAN": 0.23, "HSE06": 0.27, "DD-PBE0": 0.27, "HISS": 0.33, "HSE06, relaxed": 0.27}, {"member": "cell 5, site 73", "note": "Its own metals are In2Zn.", "r²SCAN": 0.76, "HSE06": 0.75, "DD-PBE0": 0.77, "HISS": 0.91, "HSE06, relaxed": 0.77}, {"member": "cell 5, site 88", "note": "Its own metals are In2Zn.", "r²SCAN": 0.59, "HSE06": 0.65, "DD-PBE0": 0.67, "HISS": 0.84, "HSE06, relaxed": 0.65}, {"member": "cell 6, site 119", "note": "Its own metals are InZn2.", "r²SCAN": 0.53, "HSE06": 0.57, "DD-PBE0": 0.57, "HISS": 0.54, "HSE06, relaxed": 0.58}, {"member": "cell 6, site 121", "note": "Its own metals are In2Zn.", "r²SCAN": 0.57, "DD-PBE0": 0.63, "HISS": 0.76}, {"member": "cell 6, site 136", "note": "Its own metals are In3.", "r²SCAN": 0.56, "HSE06": 0.57, "DD-PBE0": 0.57, "HISS": 0.56, "HSE06, relaxed": 0.57}, {"member": "cell 6, site 148", "note": "Its own metals are In3.", "r²SCAN": 0.96, "HSE06": 1.01, "DD-PBE0": 1.02, "HISS": 1.06}, {"member": "cell 7, site 115", "note": "Its own metals are Zn3.", "r²SCAN": 0.26, "HSE06": 0.2, "DD-PBE0": 0.2, "HISS": 0.14, "HSE06, relaxed": 0.21}, {"member": "cell 7, site 161", "note": "Its own metals are InZn2.", "r²SCAN": 0.62, "HSE06": 0.57, "DD-PBE0": 0.57, "HISS": 0.53, "HSE06, relaxed": 0.55}, {"member": "cell 7, site 72", "note": "Its own metals are InGaZn.", "r²SCAN": 0.39, "HSE06": 0.37, "DD-PBE0": 0.37, "HISS": 0.37, "HSE06, relaxed": 0.37}, {"member": "cell 7, site 80", "note": "Its own metals are Zn3.", "r²SCAN": 0.51, "HSE06": 0.55, "DD-PBE0": 0.55, "HISS": 0.64, "HSE06, relaxed": 0.56}]}, {"quantity": "the barrier of the lowest hop found at charge −1 (H moves among the metals), in eV", "methods_and_checks": ["Plane-wave PAW DFT, in periodic amorphous cells of about 72 metal atoms that a learned potential quenched and r²SCAN relaxed. r²SCAN found the structures, and the hybrids are single points there. DD-PBE0 has 1/ε∞ of exact exchange, and HISS is a double range-separated hybrid. \"HSE06, relaxed\" is no single point, but has each structure converged again in HSE06. At each charge DFT relaxed starting structures about the site, and for a full shell that stayed there a learned potential proposed more. The lowest form at the site was taken, which needn't be the lowest in the cell. Where hops were searched, it then settled, step by step, into any lower minimum that it reaches with its electrons kept, either over less than 0.2 eV or, if that minimum is no hop away, by a way no higher than its lowest hop. Values are for the settled form unless they say otherwise. H was searched throughout one sphere, of radius 3.5 Å about an O, so its forms lie at different places. At +1 it's a hydroxyl. At −1 it was searched as H⁻ on metal, and separately as a hydroxyl beside two electrons that metals trap within 4.2 Å of the H, and a level takes the lower of those in each method unless it says otherwise. That second search mostly began by drawing two metals together as the O between them made way. It had no learned potential, hops or settling, so how fast its form arises is unknown, and charge 0 wasn't started from it. A hop moves an O or H by over 1.5 Å to another site, or changes what an H is bonded to. It keeps any trapped electrons at every minimum and saddle on its way, and in r²SCAN has a barrier back of at least 0.15 eV. Its barrier is r²SCAN's highest saddle over the start, with no zero-point energy or correction for images. Where it has several, those within 0.1 eV of that one were tested too, and some lower ones, as where its prefactor is large. Its rate adds the waiting time over any of them that lengthens the wait by a quarter or more in some method. An untested one may still be the slowest. A rate is along that one way, and counts no time in any minimum but the start. A hop's end may fall further. A single hop may be undone, so these aren't the activation energies of diffusion. A hop is a site's lowest of its sort in r²SCAN, even where the defect would sooner ionise. A site has no value where none of that sort was converged, and may have none where its search suggests a lower one, so those that have one needn't be typical. Nor has it one in a method in which the hop is shallow, with a filled level at its start or a counted saddle over the conduction edge or within 0.3 eV of it. Against the RPA at the same structures, 36 barriers of defects with H were on average 12% lower in r²SCAN, and 7 to 8% in HSE06 and DD-PBE0, while HISS's scattered by 12%. For 24 of bare vacancies, the root mean square difference was 5% in HSE06 and DD-PBE0, 10% in r²SCAN and 14% in HISS. Converged again in cells eight times as large, in r²SCAN at the lower cutoff, 61 barriers moved by 0.10 eV (root mean square; 12% of their mean), and most where the defect rearranges the film widely. Nine more had saddles whose filled level lay over r²SCAN's conduction edge or within 0.3 eV of it, and at least four of those ionised. Even with their electrons kept at the defect, the nine fell by 25% on average (17% in HSE06 at those structures), and two by over 75%. We found no measurement of single hops in a film, or of H⁻'s, so only H⁺'s long-range diffusion was tested. For H⁺ in crystalline In₂O₃, HSE06's diffusivity at 450 °C was 6 times the measured one, within our bar of 30 times, but its activation energy was 44% (0.21 eV) too high, which misses our bar of 25%. In amorphous InGaZnO₄, HSE06's diffusivity (a geometric mean of eight cells) was off from four measured ones by a factor of 12 (from the logarithms' root mean square), within the bar of 30, being about 12 times too low at 100 °C and 19 times too high at 400. Its activation energy was 54% (0.44 eV) over the slope through those four, which misses the bar of 25%, and the other methods' were 46 to 68% over. The search was widened after the first comparison, in which HSE06 had a factor of 14 and 61%. The four are from one study, by way of a later paper's figure, of films rich in H whose ratio we took to be 1:1:1, and don't lie on one line: deuterium's slope up to 200 °C is 0.89 eV, and H's from 300 °C is 1.29. In crystalline ZnO, where we set no bar as measured slopes disagree, HSE06's diffusivity at 300 °C was about 85 times two measured ones, which traps may lower. Models of films' anneals and transistors' drift that were built on like calculations have missed their tests against measurements."], "members": [{"member": "cell 1, site 112", "note": "Its own metals are In. In r²SCAN it would probably ionise first.", "r²SCAN": 0.75, "HSE06": 0.86, "DD-PBE0": 0.87, "HISS": 1.08, "HSE06, relaxed": 0.84}, {"member": "cell 1, site 117", "note": "Its own metals are Zn3.", "HSE06": 0.4, "DD-PBE0": 0.39, "HISS": 0.38, "HSE06, relaxed": 0.4}, {"member": "cell 1, site 143", "note": "Its own metals are Zn2. In r²SCAN it would probably ionise first.", "r²SCAN": 1.17, "HSE06": 1.24, "DD-PBE0": 1.26, "HISS": 1.53, "HSE06, relaxed": 1.23}, {"member": "cell 1, site 152", "note": "Its own metals are In.", "r²SCAN": 0.38, "HSE06": 0.41, "DD-PBE0": 0.42, "HISS": 0.51, "HSE06, relaxed": 0.41}, {"member": "cell 2, site 126", "note": "Its own metals are Ga2. In r²SCAN it would probably ionise first.", "HSE06": 1.03, "HISS": 1.11, "HSE06, relaxed": 1.03}, {"member": "cell 2, site 127", "note": "Its own metals are InZn.", "r²SCAN": 0.84, "HSE06": 0.83, "DD-PBE0": 0.83, "HISS": 0.8, "HSE06, relaxed": 0.84}, {"member": "cell 2, site 155", "note": "Its own metals are Zn2.", "r²SCAN": 0.32, "HSE06": 0.27, "DD-PBE0": 0.27, "HISS": 0.28}, {"member": "cell 2, site 161", "note": "Its own metals are InZn.", "HSE06": 1.84, "DD-PBE0": 1.85, "HISS": 1.95, "HSE06, relaxed": 1.84}, {"member": "cell 3, site 121", "note": "Its own metals are In2.", "r²SCAN": 1.06, "HSE06": 0.94, "HISS": 0.87}, {"member": "cell 3, site 135", "note": "Its own metals are InZn.", "r²SCAN": 0.56, "HSE06": 0.63, "DD-PBE0": 0.64, "HISS": 0.78, "HSE06, relaxed": 0.63}, {"member": "cell 3, site 151", "note": "Its own metals are InZn.", "r²SCAN": 0.5, "HSE06": 0.53, "DD-PBE0": 0.54, "HISS": 0.59, "HSE06, relaxed": 0.53}, {"member": "cell 3, site 74", "note": "Its own metals are InGa.", "HSE06": 0.83, "DD-PBE0": 0.83, "HISS": 0.84}, {"member": "cell 4, site 109", "note": "Its own metals are Zn3.", "r²SCAN": 0.72, "HSE06": 0.73, "DD-PBE0": 0.72, "HISS": 0.65, "HSE06, relaxed": 0.72}, {"member": "cell 4, site 117", "note": "Its own metals are Zn2.", "r²SCAN": 0.73, "HSE06": 0.69, "DD-PBE0": 0.69, "HISS": 0.68, "HSE06, relaxed": 0.68}, {"member": "cell 4, site 155", "note": "Its own metals are Zn2.", "r²SCAN": 0.73, "HSE06": 0.69, "DD-PBE0": 0.69, "HISS": 0.68, "HSE06, relaxed": 0.68}, {"member": "cell 4, site 84", "note": "Its own metals are Zn2. In r²SCAN it would probably ionise first.", "HSE06": 1.07, "DD-PBE0": 1.08, "HISS": 1.11}, {"member": "cell 5, site 106", "note": "Its own metals are InGa. In r²SCAN it would probably ionise first.", "r²SCAN": 1.03, "HSE06": 1.08, "DD-PBE0": 1.09, "HISS": 1.17, "HSE06, relaxed": 1.08}, {"member": "cell 5, site 154", "note": "Its own metals are Zn2.", "r²SCAN": 0.83, "HSE06": 0.88, "HISS": 1.0, "HSE06, relaxed": 0.86}, {"member": "cell 5, site 73", "note": "Its own metals are InZn3.", "r²SCAN": 0.4, "HSE06": 0.42, "DD-PBE0": 0.42, "HISS": 0.33}, {"member": "cell 5, site 88", "note": "Its own metals are Zn3. In r²SCAN it would probably ionise first.", "r²SCAN": 0.94, "HSE06": 0.99, "DD-PBE0": 1.0, "HISS": 1.19, "HSE06, relaxed": 0.99}, {"member": "cell 6, site 119", "note": "Its own metals are Zn2.", "r²SCAN": 1.13, "HSE06": 1.12, "DD-PBE0": 1.12, "HISS": 1.13, "HSE06, relaxed": 1.12}, {"member": "cell 6, site 121", "note": "Its own metals are InZn.", "r²SCAN": 0.68, "HSE06": 0.73, "DD-PBE0": 0.74, "HISS": 0.87, "HSE06, relaxed": 0.74}, {"member": "cell 6, site 136", "note": "Its own metals are GaZn.", "r²SCAN": 0.9, "HSE06": 0.9, "DD-PBE0": 0.9, "HISS": 0.9, "HSE06, relaxed": 0.9}, {"member": "cell 6, site 148", "note": "Its own metals are In.", "r²SCAN": 0.37, "HSE06": 0.42, "DD-PBE0": 0.43, "HISS": 0.52, "HSE06, relaxed": 0.42}, {"member": "cell 7, site 161", "note": "Its own metals are Zn2.", "HSE06": 0.38, "DD-PBE0": 0.39, "HSE06, relaxed": 0.39}, {"member": "cell 7, site 72", "note": "Its own metals are InGa.", "r²SCAN": 0.77, "HSE06": 0.88, "DD-PBE0": 0.9, "HISS": 1.09}, {"member": "cell 7, site 80", "note": "Its own metals are GaZn.", "r²SCAN": 1.53, "HSE06": 1.49, "DD-PBE0": 1.5, "HISS": 1.59, "HSE06, relaxed": 1.49}]}, {"quantity": "the barrier of the lowest hop found at charge −1 (from H on metal to a hydroxyl), in eV", "methods_and_checks": ["Plane-wave PAW DFT, in periodic amorphous cells of about 72 metal atoms that a learned potential quenched and r²SCAN relaxed. r²SCAN found the structures, and the hybrids are single points there. DD-PBE0 has 1/ε∞ of exact exchange, and HISS is a double range-separated hybrid. \"HSE06, relaxed\" is no single point, but has each structure converged again in HSE06. At each charge DFT relaxed starting structures about the site, and for a full shell that stayed there a learned potential proposed more. The lowest form at the site was taken, which needn't be the lowest in the cell. Where hops were searched, it then settled, step by step, into any lower minimum that it reaches with its electrons kept, either over less than 0.2 eV or, if that minimum is no hop away, by a way no higher than its lowest hop. Values are for the settled form unless they say otherwise. H was searched throughout one sphere, of radius 3.5 Å about an O, so its forms lie at different places. At +1 it's a hydroxyl. At −1 it was searched as H⁻ on metal, and separately as a hydroxyl beside two electrons that metals trap within 4.2 Å of the H, and a level takes the lower of those in each method unless it says otherwise. That second search mostly began by drawing two metals together as the O between them made way. It had no learned potential, hops or settling, so how fast its form arises is unknown, and charge 0 wasn't started from it. A hop moves an O or H by over 1.5 Å to another site, or changes what an H is bonded to. It keeps any trapped electrons at every minimum and saddle on its way, and in r²SCAN has a barrier back of at least 0.15 eV. Its barrier is r²SCAN's highest saddle over the start, with no zero-point energy or correction for images. Where it has several, those within 0.1 eV of that one were tested too, and some lower ones, as where its prefactor is large. Its rate adds the waiting time over any of them that lengthens the wait by a quarter or more in some method. An untested one may still be the slowest. A rate is along that one way, and counts no time in any minimum but the start. A hop's end may fall further. A single hop may be undone, so these aren't the activation energies of diffusion. A hop is a site's lowest of its sort in r²SCAN, even where the defect would sooner ionise. A site has no value where none of that sort was converged, and may have none where its search suggests a lower one, so those that have one needn't be typical. Nor has it one in a method in which the hop is shallow, with a filled level at its start or a counted saddle over the conduction edge or within 0.3 eV of it. Against the RPA at the same structures, 36 barriers of defects with H were on average 12% lower in r²SCAN, and 7 to 8% in HSE06 and DD-PBE0, while HISS's scattered by 12%. For 24 of bare vacancies, the root mean square difference was 5% in HSE06 and DD-PBE0, 10% in r²SCAN and 14% in HISS. Converged again in cells eight times as large, in r²SCAN at the lower cutoff, 61 barriers moved by 0.10 eV (root mean square; 12% of their mean), and most where the defect rearranges the film widely. Nine more had saddles whose filled level lay over r²SCAN's conduction edge or within 0.3 eV of it, and at least four of those ionised. Even with their electrons kept at the defect, the nine fell by 25% on average (17% in HSE06 at those structures), and two by over 75%. We found no measurement of single hops in a film, or of H⁻'s, so only H⁺'s long-range diffusion was tested. For H⁺ in crystalline In₂O₃, HSE06's diffusivity at 450 °C was 6 times the measured one, within our bar of 30 times, but its activation energy was 44% (0.21 eV) too high, which misses our bar of 25%. In amorphous InGaZnO₄, HSE06's diffusivity (a geometric mean of eight cells) was off from four measured ones by a factor of 12 (from the logarithms' root mean square), within the bar of 30, being about 12 times too low at 100 °C and 19 times too high at 400. Its activation energy was 54% (0.44 eV) over the slope through those four, which misses the bar of 25%, and the other methods' were 46 to 68% over. The search was widened after the first comparison, in which HSE06 had a factor of 14 and 61%. The four are from one study, by way of a later paper's figure, of films rich in H whose ratio we took to be 1:1:1, and don't lie on one line: deuterium's slope up to 200 °C is 0.89 eV, and H's from 300 °C is 1.29. In crystalline ZnO, where we set no bar as measured slopes disagree, HSE06's diffusivity at 300 °C was about 85 times two measured ones, which traps may lower. Models of films' anneals and transistors' drift that were built on like calculations have missed their tests against measurements."], "members": [{"member": "cell 1, site 143", "note": "Its own metals are Zn2. In r²SCAN it would probably ionise first.", "HSE06": 0.82, "DD-PBE0": 0.84, "HISS": 1.01, "HSE06, relaxed": 0.82}, {"member": "cell 1, site 152", "note": "Its own metals are In.", "DD-PBE0": 0.62, "HISS": 0.63}, {"member": "cell 2, site 127", "note": "Its own metals are InZn.", "DD-PBE0": 1.18, "HISS": 1.4, "HSE06, relaxed": 1.11}, {"member": "cell 2, site 161", "note": "Its own metals are InZn.", "HSE06": 0.97, "DD-PBE0": 0.99, "HISS": 1.26, "HSE06, relaxed": 0.98}, {"member": "cell 3, site 151", "note": "Its own metals are InZn.", "HSE06": 0.73, "DD-PBE0": 0.76, "HISS": 1.0, "HSE06, relaxed": 0.74}, {"member": "cell 3, site 74", "note": "Its own metals are InGa.", "r²SCAN": 1.26, "HSE06": 1.31, "DD-PBE0": 1.33, "HISS": 1.52, "HSE06, relaxed": 1.31}, {"member": "cell 5, site 106", "note": "Its own metals are InGa. In r²SCAN it would probably ionise first.", "r²SCAN": 1.49, "HSE06": 1.53, "DD-PBE0": 1.54, "HISS": 1.7, "HSE06, relaxed": 1.52}, {"member": "cell 6, site 119", "note": "Its own metals are Zn2.", "HSE06": 1.45, "DD-PBE0": 1.47, "HISS": 1.57, "HSE06, relaxed": 1.44}, {"member": "cell 7, site 115", "note": "Its own metals are In. In r²SCAN it would probably ionise first.", "r²SCAN": 0.72, "HSE06": 0.77, "DD-PBE0": 0.78, "HISS": 0.8, "HSE06, relaxed": 0.77}, {"member": "cell 7, site 161", "note": "Its own metals are Zn2.", "HSE06": 0.85, "DD-PBE0": 0.87, "HISS": 1.06, "HSE06, relaxed": 0.84}, {"member": "cell 7, site 80", "note": "Its own metals are GaZn.", "HSE06": 1.12, "HISS": 1.44, "HSE06, relaxed": 1.13}]}]}